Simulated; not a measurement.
{"material": "amorphous SiO₂/largely crystalline HfO₂ with an oxide layer of 75% Mo and 25% In", "family": "dipole layers between amorphous silica and largely crystalline hafnia", "design": {"dopant": "Mo", "codopant": "In", "share": 25}, "added_cations_1e14_per_cm2": {"In": 1.81, "Mo": 5.44}, "method": "Learned potentials made this structure. NEP89 quenched the two films, and PET-MAD relaxed them, and then, with every mass set to 25 u, melted the middle of the stack at 5000 K, held it at 3200 K for 4.5 ps, cooled it to 1400 K in 9 ps and then to 100 K, and relaxed it. r²SCAN at 500 eV (PAW, Γ point, dipole correction) then relaxed it for up to 12 steps, towards 0.12 eV/Å. Atoms tagged 0 stayed where the potentials put them, and those tagged 2 moved as one body. The undoped stacks' and crystalline oxides' values were calculated beforehand in the DFT code, with the same PAW files. A threshold shift is the vacuum step of a blank, which is the same stack with a layer of HfO₂, less this stack's.", "check_against_measurements": "This method missed its check: for six elements, differences between mean shifts were 0.32 V off, where 0.25 was allowed and predicting no change gives 0.44. That supports a large change's direction, and not its size. The other quantities are unchecked. No measured shift was compared for In. No measured shift was compared for Mo.", "limits": "There is no silicon channel, gate metal or fixed charge, and the layer was put at the interface by hand. The potentials have no explicit long-range electrostatics. PET-MAD's energies favour large dipoles more than r²SCAN's do, so it probably exaggerates differences between layers. The slab's free faces can set its gap. The melt's height is fixed by an assumed volume for each oxide, which the added thickness mostly repeats.", "note": "This is one small glass. Its step scatters from glass to glass by 0.6 to 1.2 V, depending on the layer, so only the mean of many is a prediction. A state's shares are as the DFT code divides it among the atoms, and another division would give other shares.", "zero_of_the_shifts": "The blank only adds HfO₂ to HfO₂, which should shift nothing, yet its vacuum step lies 0.26 ± 0.05 V from that of the stack with no layer, for an unknown cause. So the zero of these shifts is unsure by about that much, and those from the blank were mostly more negative than the measured ones.", "threshold_shift_of_all_cells_V": {"mean": -0.289, "standard_error": 0.073, "cells": 125, "mean_from_the_stack_with_no_layer": -0.028}, "r2SCAN": {"vacuum_step_hafnia_less_silica_eV": -0.679, "slab_gap_eV": 2.522, "highest_filled_state_shares": {"Si": 0.0, "O": 0.96, "Hf": 0.04, "Mo": 0.0, "In": 0.0}, "lowest_empty_state_shares": {"Si": 0.0, "O": 0.39, "Hf": 0.02, "Mo": 0.57, "In": 0.02}, "threshold_shift_V": -0.848, "largest_force_left_eV_per_angstrom": 0.207, "dopants": {"In": {"effective_coordination_number": 4.51, "oxygen_bond_angstrom": 2.083, "share_of_its_oxygens_on_Si": 0.0, "share_of_its_oxygens_on_Hf": 0.4}, "Mo": {"effective_coordination_number": 3.91, "oxygen_bond_angstrom": 1.783, "share_of_its_oxygens_on_Si": 0.08, "share_of_its_oxygens_on_Hf": 0.44}}, "Si_O_Si_bridges": 47, "oxygens_on_one_Si": 2, "O_O_bonds": 0}, "structure_from_the_learned_potentials": {"cell_angstrom": [10.5, 10.5, 31.0], "elements": "Si O O O O O O O O O Si O Si O O Si Si Si O O O O Si O O O O O Si O O Si O O O Si Si O O O O O O O O Si O Si O O Si Si Si O Si Si Si Si O O Si O O Si O O O Si O O Si O O O Hf Hf Hf O O Hf Hf O O O O Hf O O O Hf O O Hf O O O Hf O O Hf Hf Hf O Hf O O O O Hf O Hf O O O Hf Hf O O O O Hf O Hf O Hf O O O O Hf O O O O O O O Hf O O O O Hf Hf O Mo In O Mo O O O O O O O O O O O O Mo O O In O Mo Mo O O O O Mo", "tags": "10111111100010110000100100100100111111000100100010111111100011001100011121121111111122221112121212122121122122222111212221212212122211211121122211111111111111111111111111111", "positions_angstrom": [[6.123, 4.494, 12.133], [1.604, 3.578, 8.887], [9.015, 1.785, 9.68], [0.463, 2.9, 11.164], [7.703, 4.764, 11.818], [8.338, 9.844, 10.277], [7.194, 9.815, 12.644], [5.3, 5.069, 10.88], [5.388, 9.132, 10.866], [5.848, 6.997, 9.249], [1.526, 3.075, 7.354], [8.261, 9.441, 5.622], [8.628, 10.057, 11.906], [1.726, 1.472, 7.288], [9.756, 6.484, 12.007], [0.118, 7.841, 11.752], [8.939, 3.014, 6.268], [4.393, 4.19, 7.296], [9.164, 0.213, 7.745], [5.529, 4.785, 6.237], [4.683, 1.106, 10.484], [5.599, 0.946, 6.451], [9.341, 0.075, 6.128], [9.738, 9.005, 12.435], [7.541, 5.536, 7.807], [2.897, 3.779, 6.69], [3.899, 1.136, 12.898], [0.413, 10.182, 5.866], [8.28, 0.438, 9.066], [1.583, 7.522, 12.342], [4.138, 5.215, 8.528], [7.196, 8.347, 6.254], [1.684, 5.173, 11.065], [7.191, 7.35, 11.91], [0.666, 0.444, 10.244], [10.139, 1.574, 10.814], [1.362, 9.576, 9.724], [5.829, 5.346, 13.495], [1.435, 9.415, 8.106], [3.192, 10.084, 6.218], [8.231, 4.339, 5.565], [9.307, 1.013, 12.109], [5.116, 2.912, 7.991], [6.744, 0.899, 8.781], [8.457, 6.561, 9.882], [7.1, 5.345, 6.247], [7.702, 2.66, 7.292], [7.386, 6.855, 8.75], [2.848, 9.629, 10.369], [7.171, 6.848, 5.567], [1.741, 3.654, 10.514], [4.678, 6.046, 9.779], [4.326, 2.111, 11.673], [5.624, 2.96, 12.201], [4.367, 10.089, 10.05], [8.273, 6.242, 11.451], [6.204, 8.607, 12.151], [1.708, 10.411, 6.85], [7.702, 8.119, 7.784], [9.097, 1.572, 5.477], [4.727, 6.51, 13.725], [3.415, 5.93, 12.994], [4.488, 10.1, 8.447], [6.295, 1.896, 7.589], [0.47, 8.313, 10.228], [2.127, 1.79, 15.022], [5.653, 8.899, 6.272], [4.717, 10.113, 6.838], [10.487, 3.394, 6.779], [3.116, 3.037, 11.12], [2.536, 6.378, 11.718], [3.512, 6.891, 10.513], [4.56, 5.964, 25.523], [0.985, 5.954, 21.842], [7.586, 7.92, 17.94], [5.998, 9.467, 23.996], [10.284, 2.489, 20.154], [3.91, 9.998, 15.405], [8.964, 0.718, 19.547], [7.519, 0.761, 21.325], [2.385, 7.723, 21.405], [7.575, 2.399, 17.295], [6.342, 2.487, 21.864], [8.912, 7.757, 19.492], [2.118, 5.966, 25.472], [0.748, 2.466, 23.991], [9.81, 9.466, 25.523], [4.884, 0.717, 23.705], [3.499, 5.949, 21.632], [2.355, 4.219, 21.416], [8.769, 9.474, 21.452], [10.132, 7.716, 23.708], [4.992, 9.481, 20.237], [4.885, 7.715, 23.71], [0.324, 9.518, 18.015], [10.134, 4.217, 23.707], [10.327, 9.469, 20.107], [2.118, 2.467, 25.464], [9.192, 8.108, 16.505], [8.664, 4.215, 25.1], [6.001, 2.466, 24.001], [7.533, 4.151, 21.381], [9.81, 5.966, 25.523], [7.65, 7.723, 21.385], [3.706, 0.552, 19.666], [4.884, 4.215, 23.709], [2.159, 0.714, 23.509], [8.788, 2.438, 21.485], [0.749, 5.967, 23.997], [2.118, 9.47, 25.47], [3.412, 4.214, 25.097], [7.369, 2.469, 25.479], [7.412, 4.212, 23.516], [0.942, 0.722, 20.053], [4.899, 5.988, 20.169], [10.264, 5.936, 20.112], [7.411, 0.721, 23.516], [3.673, 4.291, 19.729], [7.411, 7.716, 23.515], [4.559, 9.465, 25.52], [3.412, 0.714, 25.095], [10.32, 3.957, 15.773], [5.998, 5.965, 23.999], [4.49, 6.056, 17.993], [3.413, 7.714, 25.098], [7.368, 9.469, 25.47], [6.226, 9.375, 21.884], [2.162, 4.218, 23.51], [1.004, 9.425, 21.844], [8.663, 7.715, 25.099], [9.812, 2.465, 25.52], [10.132, 0.715, 23.705], [6.36, 7.745, 19.752], [0.928, 7.688, 19.987], [4.559, 2.463, 25.523], [6.207, 6.036, 21.844], [5.452, 8.514, 17.402], [2.387, 0.679, 21.43], [7.369, 5.967, 25.472], [0.944, 4.219, 19.969], [2.289, 4.752, 16.7], [2.161, 7.716, 23.514], [0.749, 9.466, 23.995], [8.664, 0.716, 25.099], [7.747, 9.996, 17.519], [8.654, 1.032, 17.596], [7.466, 4.289, 18.068], [3.803, 7.772, 19.862], [4.138, 7.405, 16.969], [8.762, 5.999, 21.49], [8.912, 4.202, 19.66], [7.36, 6.122, 17.285], [0.761, 9.581, 15.262], [6.36, 4.601, 19.779], [10.477, 5.9, 17.984], [4.955, 2.075, 15.471], [6.355, 0.361, 19.823], [10.189, 2.295, 18.122], [5.307, 2.578, 18.374], [2.461, 7.968, 17.131], [2.565, 2.342, 17.971], [0.432, 8.52, 16.51], [3.535, 9.493, 21.686], [1.027, 2.496, 21.896], [0.908, 2.186, 16.518], [0.797, 6.822, 15.436], [3.835, 2.436, 19.169], [0.71, 5.337, 16.453], [4.403, 6.712, 15.305], [9.621, 0.919, 16.142], [5.155, 8.0, 13.231], [3.43, 2.429, 21.193], [3.777, 1.085, 14.768]]}, "structure_after_r2SCAN": {"cell_angstrom": [10.5, 10.5, 31.0], "elements": "Si O O O O O O O O O Si O Si O O Si Si Si O O O O Si O O O O O Si O O Si O O O Si Si O O O O O O O O Si O Si O O Si Si Si O Si Si Si Si O O Si O O Si O O O Si O O Si O O O Hf Hf Hf O O Hf Hf O O O O Hf O O O Hf O O Hf O O O Hf O O Hf Hf Hf O Hf O O O O Hf O Hf O O O Hf Hf O O O O Hf O Hf O Hf O O O O Hf O O O O O O O Hf O O O O Hf Hf O Mo In O Mo O O O O O O O O O O O O Mo O O In O Mo Mo O O O O Mo", "tags": "10111111100010110000100100100100111111000100100010111111100011001100011121121111111122221112121212122121122122222111212221212212122211211121122211111111111111111111111111111", "positions_angstrom": [[6.079, 4.504, 12.173], [1.604, 3.578, 8.887], [9.012, 1.783, 9.682], [0.453, 2.892, 11.164], [7.665, 4.75, 11.842], [8.338, 9.836, 10.268], [7.184, 9.8, 12.636], [5.281, 5.07, 10.896], [5.39, 9.099, 10.846], [5.848, 6.997, 9.249], [1.526, 3.075, 7.354], [8.261, 9.441, 5.622], [8.616, 10.042, 11.899], [1.726, 1.472, 7.288], [9.745, 6.46, 12.004], [0.102, 7.82, 11.744], [8.939, 3.014, 6.268], [4.393, 4.19, 7.296], [9.164, 0.213, 7.745], [5.529, 4.785, 6.237], [4.672, 1.058, 10.613], [5.599, 0.946, 6.451], [9.341, 0.075, 6.128], [9.72, 8.984, 12.421], [7.541, 5.536, 7.807], [2.897, 3.779, 6.69], [3.703, 1.252, 13.021], [0.413, 10.182, 5.866], [8.28, 0.438, 9.066], [1.566, 7.514, 12.341], [4.138, 5.215, 8.528], [7.196, 8.347, 6.254], [1.68, 5.17, 11.062], [7.189, 7.337, 11.905], [0.664, 0.44, 10.234], [10.136, 1.562, 10.814], [1.355, 9.565, 9.724], [5.792, 5.363, 13.534], [1.435, 9.415, 8.106], [3.192, 10.084, 6.218], [8.231, 4.339, 5.565], [9.307, 0.994, 12.106], [5.116, 2.912, 7.991], [6.744, 0.899, 8.781], [8.446, 6.543, 9.887], [7.1, 5.345, 6.247], [7.702, 2.66, 7.292], [7.386, 6.855, 8.75], [2.841, 9.614, 10.367], [7.171, 6.848, 5.567], [1.727, 3.653, 10.513], [4.676, 6.046, 9.784], [4.258, 2.106, 11.754], [5.548, 2.976, 12.268], [4.364, 10.073, 10.06], [8.256, 6.216, 11.457], [6.199, 8.586, 12.143], [1.708, 10.411, 6.85], [7.702, 8.119, 7.784], [9.097, 1.572, 5.477], [4.687, 6.535, 13.775], [3.398, 5.935, 13.005], [4.488, 10.1, 8.447], [6.295, 1.896, 7.589], [0.463, 8.3, 10.222], [2.061, 1.555, 15.467], [5.653, 8.899, 6.272], [4.717, 10.113, 6.838], [10.487, 3.394, 6.779], [3.096, 3.024, 11.102], [2.532, 6.375, 11.721], [3.502, 6.888, 10.511], [4.113, 6.454, 25.614], [0.527, 6.436, 21.916], [7.136, 8.299, 18.001], [5.552, 9.957, 24.087], [9.848, 2.961, 20.208], [3.492, 9.554, 15.083], [8.516, 1.205, 19.618], [7.076, 1.237, 21.414], [1.939, 8.216, 21.506], [7.178, 2.785, 17.319], [5.904, 2.971, 21.952], [8.481, 8.18, 19.564], [1.671, 6.456, 25.563], [0.301, 2.956, 24.082], [9.363, 9.955, 25.614], [4.437, 1.206, 23.796], [3.044, 6.436, 21.742], [1.902, 4.718, 21.508], [8.326, 9.939, 21.505], [9.686, 8.206, 23.799], [4.543, 9.986, 20.341], [4.438, 8.204, 23.801], [-0.069, 9.924, 18.055], [9.687, 4.706, 23.798], [9.887, 9.926, 20.179], [1.671, 2.956, 25.555], [8.778, 8.447, 16.598], [8.217, 4.704, 25.191], [5.554, 2.955, 24.092], [7.123, 4.61, 21.485], [9.363, 6.455, 25.614], [7.205, 8.184, 21.464], [3.276, 1.091, 19.717], [4.437, 4.704, 23.8], [1.713, 1.203, 23.6], [8.36, 2.903, 21.562], [0.302, 6.456, 24.088], [1.671, 9.959, 25.561], [2.965, 4.703, 25.188], [6.922, 2.958, 25.57], [6.965, 4.701, 23.607], [0.507, 1.173, 20.114], [4.456, 6.501, 20.284], [9.826, 6.407, 20.161], [6.965, 1.211, 23.607], [3.238, 4.797, 19.828], [6.964, 8.205, 23.606], [4.112, 9.954, 25.611], [2.965, 1.204, 25.186], [10.528, 4.21, 15.846], [5.551, 6.454, 24.09], [4.181, 6.604, 18.13], [2.966, 8.204, 25.189], [6.922, 9.959, 25.561], [5.785, 9.862, 21.966], [1.715, 4.707, 23.602], [0.552, 9.911, 21.924], [8.216, 8.205, 25.19], [9.365, 2.954, 25.611], [9.686, 1.205, 23.796], [5.918, 8.261, 19.808], [0.49, 8.162, 20.075], [4.112, 2.953, 25.614], [5.758, 6.582, 21.944], [5.087, 8.856, 17.25], [1.928, 1.188, 21.514], [6.922, 6.456, 25.563], [0.503, 4.686, 20.058], [2.284, 5.594, 16.738], [1.714, 8.205, 23.605], [0.302, 9.956, 24.086], [8.217, 1.205, 25.19], [7.394, 10.385, 17.631], [8.262, 1.438, 17.659], [6.89, 4.621, 18.204], [3.365, 8.272, 20.014], [3.791, 7.71, 16.851], [8.32, 6.457, 21.552], [8.469, 4.631, 19.706], [6.991, 6.472, 17.453], [0.274, 9.871, 15.304], [5.918, 5.097, 19.942], [10.293, 6.317, 18.035], [4.877, 1.363, 15.682], [5.897, 0.877, 19.917], [9.818, 2.654, 18.176], [4.89, 3.184, 18.409], [2.144, 8.356, 17.095], [2.136, 2.945, 18.071], [0.008, 8.847, 16.595], [3.086, 10.025, 21.777], [0.582, 2.963, 21.97], [0.608, 2.341, 16.625], [0.351, 7.15, 15.456], [3.426, 2.962, 19.25], [0.601, 5.748, 16.533], [4.35, 6.775, 15.337], [9.241, 1.308, 16.196], [5.143, 7.995, 13.216], [2.989, 2.931, 21.264], [3.55, 0.768, 14.834]]}, "run_times": ["melt and quench of 2 cells with the learned potential PET-MAD, 64 runs (173 atoms): 3,303 to 6,552 s each on 4 vCPUs (AMD EPYC).", "r²SCAN relaxation, 128 runs (173 atoms): 122 to 1,024 s each on 16 vCPUs (AMD EPYC, Intel Xeon).", "HSE06 single point, 3 runs (173 atoms): 577 to 1,211 s each on 16 vCPUs (AMD EPYC, Intel Xeon)."]}